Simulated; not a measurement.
{"material": "amorphous ZrSiO₄", "defect": "C in place of Si", "method": "These results are calculated by density functional theory, in the hybrid HSE06 unless a key names another functional. The film is modelled by 6 periodic cells, with no surface, which were chosen from 8 for a low energy, a wide gap and few dangling bonds. First the learned potential PET-MAD-S 1.6 quenched them from the melt at about 70 K/ps, with springs to keep hot anions from pairing. r²SCAN then aged each by keeping whichever of over 100 local disturbances lowered it, and r²SCAN+rVV10 relaxed it to zero stress. Plain r²SCAN then relaxed its atoms once more. Each site is a random Si atom of a cell. The film only relaxes about the defect, and isn't melted or annealed with it, so an impurity that was there during growth may be bonded otherwise. Our plane-wave PAW DFT code relaxed each charge at fixed volume and spin, first in r²SCAN (500 eV) from distorted starts and from the neighbouring charges' structures, and then in HSE06 (450 eV) from the best of those, at Γ. Spin–orbit coupling and zero-point motion are left out. Charged cells have Kumagai and Oba's correction, and vertical levels that of Gake et al., both in our own code, with the film's dielectric constants from perturbation theory in r²SCAN, at Γ in one to three of its cells.", "known_error": "In our tests, mostly on vacancies, H and main-group guests in oxides and nitrides, a site's thermodynamic level in HSE06 moved by 0.05 eV in VASP at the same structures (root mean square), by 0.2 in a cell four times as large, and by 0.2 with 60% more starts, which moved a mean of six sites by 0.1. Most hardly moved, and a few by 1 eV or more. Those starts moved HSE06's vertical levels by 0.4 eV, and formation energies in both HSE06 and r²SCAN by 0.2, apart from two sites in Si₃N₄. Where we compared them, HSE06's gaps of such cells lay from about 1.5 eV under measured ones (SiO₂ and AlN) to about 1 over (Nb₂O₅), so whether a level near an edge is in a real film's gap isn't settled.", "check_against_measurements": "In HSE06, eleven vertical levels in amorphous oxides were 0.9 eV from measured absorption, photoemission and detrapping energies (root mean square), which misses our bar of 0.6, though an absorption also has the attraction that these leave out. The error in a change was 1.2 eV, against 2.1 for predicting none. HSE06's thermodynamic levels in two silicate glasses failed against redox potentials in melts: under 80% of pairs were in order, and changes were worse than predicting none. A melt compensates each charge and these cells don't, and the errors follow the defect's charge, by about 1 eV for each unit.", "definitions": "A level is the Fermi level at which two relaxed charges are equal in energy, whatever barrier lies between them. A vertical level keeps the atoms of its first charge, and has no attraction between electron and hole. Each method's edges are its own highest filled and lowest empty levels of the same cell with nothing added. They can be tail states, and they and the film's own traps can lie on the miscoordinated atoms that a fast quench leaves. U is the level at which a charge gains an electron less that at which it loses one. It is given only at sites where every carrier is on or beside the defect, and the spin on the C changes in both steps with no bond between anions made or broken, so its mean needn't be the difference of the mean levels. A carrier counts as spread if under about half of it lies in a sphere of 15 atoms' volume. So small a cell can't hold a shallow, hydrogen-like state. A state with no unpaired electron is spin-restricted. Each method has its own state of each charge, which is the lowest that it found, except that one with a spread carrier has to be 0.7 eV lower to count, and one with a carrier trapped elsewhere 0.5 eV. Charges that weren't tried can be lower, as the film itself can trap further carriers. A bond is any contact within 0.45 Å of the covalent radii's sum that no third atom bridges at over 80°. Formation energies have the Fermi level at the method's own valence edge, and exchange atoms with graphite and Si. They leave out what the glass itself gained, where undoing the defect shows a gain. If the C held all the change, its formal valence would be the charge plus 4.", "charges_tried": ["+1", "0", "−1", "−2"], "sites": 6, "levels": [{"charges": "+1/0", "above_valence_edge_in_hse06_ev": {"mean": 0.91, "standard_deviation": 0.23, "sites": 6}, "below_conduction_edge_in_hse06_ev": {"mean": 4.65, "standard_deviation": 0.26, "sites": 6}, "above_valence_edge_by_site_in_hse06_ev": [0.76, 1.26, 1.07, 0.72, 0.67, 1.01], "above_valence_edge_where_all_carriers_are_on_or_beside_the_defect_in_hse06_ev": {"mean": 0.83, "standard_deviation": 0.21, "sites": 3}, "above_valence_edge_in_r2scan_ev": {"mean": 0.21, "standard_deviation": 0.22, "sites": 6}, "notes_on_hse06": ["At 3 of the 6 sites the spin changes on the atoms beside the C, and hardly on the C itself.", "At 3 of the 6 sites a carrier lies mainly on the film's atoms beyond the defect's first neighbours at charge +1, in a trap that the film has anyway or that the defect made."]}, {"charges": "0/−1", "above_valence_edge_in_hse06_ev": {"mean": 5.09, "standard_deviation": 0.2, "sites": 6}, "below_conduction_edge_in_hse06_ev": {"mean": 0.47, "standard_deviation": 0.24, "sites": 6}, "above_valence_edge_by_site_in_hse06_ev": [4.88, 5.38, 5.23, 4.97, 4.93, 5.18], "above_valence_edge_where_all_carriers_are_on_or_beside_the_defect_in_hse06_ev": {"mean": 5.26, "standard_deviation": 0.11, "sites": 3}, "above_valence_edge_in_r2scan_ev": {"mean": 4.16, "standard_deviation": 0.15, "sites": 6}, "notes_on_hse06": ["At 3 of the 6 sites a carrier lies mainly on the film's atoms beyond the defect's first neighbours at charge −1, in a trap that the film has anyway or that the defect made."]}, {"charges": "−1/−2", "above_valence_edge_in_hse06_ev": {"mean": 3.9, "standard_deviation": 0.83, "sites": 6}, "below_conduction_edge_in_hse06_ev": {"mean": 1.66, "standard_deviation": 0.89, "sites": 6}, "above_valence_edge_by_site_in_hse06_ev": [4.97, 3.52, 2.98, 4.91, 3.49, 3.56], "above_valence_edge_where_all_carriers_are_on_or_beside_the_defect_in_hse06_ev": {"mean": 3.35, "standard_deviation": 0.32, "sites": 3}, "above_valence_edge_in_r2scan_ev": {"mean": 2.96, "standard_deviation": 0.76, "sites": 6}, "notes_on_hse06": ["At 3 of the 6 sites a carrier lies mainly on the film's atoms beyond the defect's first neighbours at charge −1, in a trap that the film has anyway or that the defect made."]}, {"charges": "0/−2", "above_valence_edge_in_hse06_ev": {"mean": 4.5, "standard_deviation": 0.36, "sites": 6}, "below_conduction_edge_in_hse06_ev": {"mean": 1.07, "standard_deviation": 0.43, "sites": 6}, "above_valence_edge_by_site_in_hse06_ev": [4.93, 4.45, 4.1, 4.94, 4.21, 4.37], "above_valence_edge_in_r2scan_ev": {"mean": 3.56, "standard_deviation": 0.32, "sites": 6}}], "vertical_levels": [{"from_charge": "+1", "to_charge": "0", "above_valence_edge_in_hse06_ev": {"mean": 3.11, "standard_deviation": 0.54, "sites": 3}, "below_conduction_edge_in_hse06_ev": {"mean": 2.52, "standard_deviation": 0.52, "sites": 3}, "above_valence_edge_by_site_in_hse06_ev": [3.64, null, 3.12, null, 2.57, null], "notes_on_hse06": ["At 3 of the 6 sites there is no value, as a carrier lay away from the defect, the orbital nearest the gap wasn't the defect's, the changed state wasn't found on it, or a calculation failed. The mean leaves such sites out."]}, {"from_charge": "−1", "to_charge": "0", "above_valence_edge_in_hse06_ev": {"mean": 1.63, "standard_deviation": 1.31, "sites": 3}, "below_conduction_edge_in_hse06_ev": {"mean": 3.97, "standard_deviation": 1.39, "sites": 3}, "above_valence_edge_by_site_in_hse06_ev": [null, 3.07, 0.5, null, null, 1.31], "notes_on_hse06": ["At 3 of the 6 sites there is no value, as a carrier lay away from the defect, the orbital nearest the gap wasn't the defect's, the changed state wasn't found on it, or a calculation failed. The mean leaves such sites out."]}, {"from_charge": "−1", "to_charge": "−2", "above_valence_edge_in_hse06_ev": {"mean": 5.78, "standard_deviation": 0.57, "sites": 3}, "below_conduction_edge_in_hse06_ev": {"mean": -0.19, "standard_deviation": 0.57, "sites": 3}, "above_valence_edge_by_site_in_hse06_ev": [null, 6.01, 5.14, null, null, 6.2], "notes_on_hse06": ["At 3 of the 6 sites there is no value, as a carrier lay away from the defect, the orbital nearest the gap wasn't the defect's, the changed state wasn't found on it, or a calculation failed. The mean leaves such sites out.", "At 2 of the 6 sites it lies within the conduction band."]}, {"from_charge": "−2", "to_charge": "−1", "above_valence_edge_in_hse06_ev": {"mean": 0.88, "standard_deviation": 0.26, "sites": 6}, "below_conduction_edge_in_hse06_ev": {"mean": 4.69, "standard_deviation": 0.28, "sites": 6}, "above_valence_edge_by_site_in_hse06_ev": [1.12, 1.09, 1.11, 0.72, 0.56, 0.66]}], "u_by_charge_in_hse06_ev": {"−1": {"mean": -1.91, "standard_deviation": 0.31, "sites": 3}}, "states_in_hse06": [{"charge": "+1", "sites_by_where_its_carriers_lie": {"on or beside the defect": 3, "some trapped elsewhere in the film": 3}, "sites_where_it_is_the_lowest_of_the_charges_tried_somewhere_in_the_gap": 6, "sites_by_unpaired_electrons": {"1": 6}, "sites_by_element_with_most_spin": {"O": 6}, "the_guests_spin_and_bonds_are_of": "the 3 of these sites with no carrier elsewhere", "spin_on_the_added_C_where_the_state_has_unpaired_electrons": {"mean": 0.0, "standard_deviation": 0.0, "sites": 3}, "bonds_of_the_added_C": {"O": {"mean_number": 3.0, "mean_length_angstrom": 1.28}}, "formation_energy_in_r2scan_ev": {"mean": 5.06, "standard_deviation": 0.64, "sites": 6}}, {"charge": "0", "sites_where_it_is_the_lowest_of_the_charges_tried_somewhere_in_the_gap": 6, "sites_by_unpaired_electrons": {"0": 6}, "bonds_of_the_added_C": {"O": {"mean_number": 3.0, "mean_length_angstrom": 1.28}}, "formation_energy_in_r2scan_ev": {"mean": 5.27, "standard_deviation": 0.63, "sites": 6}}, {"charge": "−1", "sites_by_where_its_carriers_lie": {"some trapped elsewhere in the film": 3, "on or beside the defect": 3}, "sites_where_it_is_the_lowest_of_the_charges_tried_somewhere_in_the_gap": 1, "sites_by_unpaired_electrons": {"1": 6}, "sites_by_element_with_most_spin": {"Zr": 3, "C": 3}, "the_guests_spin_and_bonds_are_of": "the 3 of these sites with no carrier elsewhere", "spin_on_the_added_C_where_the_state_has_unpaired_electrons": {"mean": 0.54, "standard_deviation": 0.14, "sites": 3}, "bonds_of_the_added_C": {"O": {"mean_number": 2.3, "mean_length_angstrom": 1.27}}, "formation_energy_in_r2scan_ev": {"mean": 9.43, "standard_deviation": 0.69, "sites": 6}}, {"charge": "−2", "sites_by_where_its_carriers_lie": {"on or beside the defect": 6}, "sites_where_it_is_the_lowest_of_the_charges_tried_somewhere_in_the_gap": 6, "sites_by_unpaired_electrons": {"0": 6}, "bonds_of_the_added_C": {"O": {"mean_number": 2.2, "mean_length_angstrom": 1.31}, "Zr": {"mean_number": 0.7, "mean_length_angstrom": 2.37}, "Si": {"mean_number": 0.3, "mean_length_angstrom": 1.97}}, "formation_energy_in_r2scan_ev": {"mean": 12.39, "standard_deviation": 0.79, "sites": 6}}], "film": {"cells": 6, "atoms_in_a_cell": {"O": 72, "Si": 18, "Zr": 18}, "atoms_of_all_its_cells_by_number_of_bonds_in_r2scan": {"O": {"2": 202, "3": 216, "4": 14}, "Si": {"4": 105, "5": 3}, "Zr": {"5": 14, "6": 57, "7": 35, "8": 2}}, "density_in_r2scan_rvv10_g_per_cm3": 3.78, "static_dielectric_constant_in_r2scan": 10.42, "electronic_dielectric_constant_in_r2scan": 3.32, "gap_in_hse06_ev": 5.57, "gap_in_r2scan_ev": 4.33, "cells_found_to_trap_one_hole_stably_with_nothing_added_in_hse06": "6 of 6", "level_of_that_hole_above_valence_edge_in_hse06_ev": {"mean": 0.85, "standard_deviation": 0.1, "sites": 6}, "cells_found_to_trap_one_electron_stably_with_nothing_added_in_hse06": "6 of 6", "level_of_that_electron_above_valence_edge_in_hse06_ev": {"mean": 5.01, "standard_deviation": 0.16, "sites": 6}}, "run_times": ["a batch of r²SCAN relaxations in our DFT code, 134 runs (108 atoms): 12 to 898 s each on 16 vCPUs (AMD EPYC, Intel Xeon).", "a batch of HSE06 relaxations in our DFT code, 38 runs (108 atoms): 44 to 886 s each on 16 vCPUs (AMD EPYC).", "a batch of HSE06 single points in our DFT code, 6 runs (108 atoms): 68 to 177 s each on 16 vCPUs (AMD EPYC)."]}